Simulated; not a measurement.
{"material": "Ni(001) on SrO(001) (rock salt structure)", "family": "metal films on oxides and halides", "design": {"metal": "Ni(001)", "substrate": "SrO(001)"}, "interface": "Ni(001) on SrO(001) (rock salt structure)", "metal_structure": "fcc", "model": "A clean film on a clean face, at 0 K. It is strained to a common cell with at least six of its atoms to a layer, and never to a smaller one or a multiple of that, even where the two lattices match, so it usually meets the face at many different sites. The work of adhesion is the work to part them, or twice the metal's surface energy if that is less. The contact angle follows from it by the Young–Dupré equation.", "method": "r²SCAN+rVV10 with PAW at 450 eV, in the DFT code. The learned potential PET-MAD searched for the face's reconstruction and the film's placing, and DFT relaxed the lowest that it found, with the ceramic's lower half held and the film's outer layers rigid. There is no dipole correction. Each material's crystal and surface energy, and an insulator's band edges, were calculated once beforehand, and aren't among this design's timed runs.", "check_against_measurements": {"summary": "The work of adhesion was compared with published wetting, mostly read at second hand (Harding 1970, Ogino 1973, Li 1992, Gladkikh 2015, and others). Nearly all is of liquid drops, whose works were divided by 0.78, the median ratio of the liquids' measured tensions to the calculated surface energies. On 46 pairs, changes were 0.73 J/m² off, against 0.84 for predicting none, but changes of substrate alone were no better than predicting none, and Fe, Co and Ni on silica came out about 1 J/m² too low. So the least change is supported only for a change of metal. A single contact angle, fitted to all pairs, does better, at 0.60. Pairs that reacted in the laboratory were left out, though some are allowed here, such as Ti on MgO. The angle was not scored, and the height and the barrier are unchecked. Three pairs that were found later, on Y₂O₃ and BaTiO₃, were missed by 0.4 to 0.6 J/m², and leave those figures nearly as they are. Only 16 of the listed crystals were compared, so the rest are unchecked, as are films of Sb, Bi and compounds.", "properties": {"work of adhesion": {"bar": "missed, with an error in a change of 0.73 J/m² where at most 0.45 was allowed, and 73% of signs right where 80% were needed", "least_change_taken_as_resolved": "0.8 J/m²"}}, "failed": {"a work of adhesion's change between two substrates": "an error in a change of 0.68 J/m², against a bar of 0.45 and 0.60 for predicting no change"}}, "warnings": ["The pair was screened for reactions by a potential with no spin, which can miss this metal's."], "work_of_adhesion_J_per_m2": 1.28, "work_to_part_J_per_m2": 1.28, "work_to_part_before_sides_relax_J_per_m2": 2.43, "work_to_part_by_PET_MAD_J_per_m2": 0.88, "given_back_as_sides_relax_J_per_m2": {"film": 1.11, "ceramic": 0.05}, "contact_angle_degrees": 124, "metal_surface_energy_J_per_m2": 2.91, "ceramic_surface_energy_mean_of_both_faces_J_per_m2": 0.76, "first_layer_above_highest_ceramic_atom_angstrom": 2.36, "first_layer_to_nearest_ceramic_atom": {"Ni–O": {"least_angstrom": 2.0, "mean_angstrom": 2.9, "film_atoms": 9, "film_atoms_near_the_least": 4, "near_means_within_angstrom": 0.35}, "Ni–Sr": {"least_angstrom": 2.76, "mean_angstrom": 3.02, "film_atoms": 9, "film_atoms_near_the_least": 9, "near_means_within_angstrom": 0.35}}, "in_the_top_angstrom_of_a_cell_of_the_bare_face": "1 Sr and 1 O", "area_angstrom2": 52.8, "film_principal_strains": [-0.0114, -0.0114], "angle_as_laid_between_film_shortest_in_plane_bond_and_face_shortest_repeat_degrees": 0.0, "k_mesh": [4, 4, 1], "electron_barrier_with_HSE06_edges_eV": 1.77, "ceramic_HSE06_gap_on_its_mesh_eV": 4.79, "barrier_range_over_the_middle_atoms_eV": 0.42, "barrier_definition": "The bulk's HSE06 conduction edge, lined up on the electrostatic potential at the slab's middle atoms, less the slab's r²SCAN+rVV10 Fermi level. The range is the span of those atoms' line-ups. That span is between single sites of a thin, relaxed slab, and isn't the mean's error. In 173 test designs the innermost atoms alone moved the mean by at most about 0.25 eV.", "bulk_HSE06_and_r2SCAN_edges_seconds_on_16_CPUs": 6, "structure_relaxed_by_PET_MAD": {"cell_angstrom": [[7.269, 0.0, 0.0], [0.0, 7.269, 0.0], [0.0, 0.0, 26.394]], "elements": ["O", "O", "O", "O", "Sr", "Sr", "Sr", "Sr", "O", "O", "O", "O", "Sr", "Sr", "Sr", "Sr", "O", "O", "O", "O", "Sr", "Sr", "Sr", "Sr", "O", "O", "O", "O", "Sr", "Sr", "Sr", "Sr", "Ni", "Ni", "Ni", "Ni", "Ni", "Ni", "Ni", "Ni", "Ni", "Ni", "Ni", "Ni", "Ni", "Ni", "Ni", "Ni", "Ni", "Ni", "Ni", "Ni", "Ni", "Ni", "Ni", "Ni", "Ni", "Ni", "Ni", "Ni", "Ni", "Ni", "Ni", "Ni", "Ni", "Ni", "Ni", "Ni"], "positions_angstrom": [[1.817, 1.817, 5.555], [1.817, 5.451, 5.555], [5.452, 1.817, 5.555], [5.452, 5.451, 5.555], [7.269, 7.269, 5.5], [7.269, 3.634, 5.5], [3.635, 7.269, 5.5], [3.635, 3.634, 5.5], [0.0, 0.0, 8.036], [0.0, 3.635, 8.036], [3.635, 0.0, 8.036], [3.635, 3.635, 8.036], [1.817, 1.817, 8.036], [1.817, 5.452, 8.036], [5.452, 1.817, 8.036], [5.452, 5.452, 8.036], [1.819, 1.816, 10.65], [1.82, 5.451, 10.591], [5.454, 1.816, 10.694], [5.453, 5.451, 10.651], [-0.006, 0.005, 10.618], [-0.006, 3.626, 10.618], [3.644, 0.007, 10.62], [3.644, 3.624, 10.618], [0.044, 7.228, 13.216], [0.043, 3.668, 13.217], [3.6, 7.225, 13.22], [3.601, 3.67, 13.222], [1.826, 1.814, 13.215], [1.82, 5.447, 13.076], [5.458, 1.813, 13.328], [5.455, 5.447, 13.215], [5.46, 6.64, 15.901], [5.463, 4.253, 15.9], [5.481, 9.082, 15.995], [3.303, 6.924, 15.14], [3.303, 3.972, 15.142], [3.041, 9.082, 15.898], [7.606, 6.937, 15.136], [7.609, 3.961, 15.134], [7.923, 9.084, 15.899], [6.738, 7.819, 17.478], [6.904, 5.447, 17.33], [6.738, 3.074, 17.48], [4.214, 7.822, 17.484], [3.995, 5.446, 17.306], [4.215, 3.071, 17.484], [1.843, 7.629, 17.314], [1.808, 5.449, 16.387], [1.844, 3.267, 17.314], [5.474, 6.658, 19.16], [5.474, 4.235, 19.16], [5.474, 9.081, 19.16], [3.051, 6.658, 19.16], [3.051, 4.235, 19.16], [3.051, 9.081, 19.16], [7.897, 6.658, 19.16], [7.897, 4.235, 19.16], [7.897, 9.081, 19.16], [6.686, 7.87, 20.894], [6.686, 5.446, 20.894], [6.686, 3.023, 20.894], [4.262, 7.87, 20.894], [4.262, 5.446, 20.894], [4.262, 3.023, 20.894], [1.839, 7.87, 20.894], [1.839, 5.446, 20.894], [1.839, 3.023, 20.894]]}, "structure_relaxed_by_DFT": {"cell_angstrom": [[7.269, 0.0, 0.0], [0.0, 7.269, 0.0], [0.0, 0.0, 26.394]], "elements": ["O", "O", "O", "O", "Sr", "Sr", "Sr", "Sr", "O", "O", "O", "O", "Sr", "Sr", "Sr", "Sr", "O", "O", "O", "O", "Sr", "Sr", "Sr", "Sr", "O", "O", "O", "O", "Sr", "Sr", "Sr", "Sr", "Ni", "Ni", "Ni", "Ni", "Ni", "Ni", "Ni", "Ni", "Ni", "Ni", "Ni", "Ni", "Ni", "Ni", "Ni", "Ni", "Ni", "Ni", "Ni", "Ni", "Ni", "Ni", "Ni", "Ni", "Ni", "Ni", "Ni", "Ni", "Ni", "Ni", "Ni", "Ni", "Ni", "Ni", "Ni", "Ni"], "positions_angstrom": [[1.817, 1.817, 5.555], [1.817, 5.451, 5.555], [5.452, 1.817, 5.555], [5.452, 5.451, 5.555], [7.269, 7.269, 5.5], [7.269, 3.634, 5.5], [3.635, 7.269, 5.5], [3.635, 3.634, 5.5], [0.0, 0.0, 8.036], [0.0, 3.635, 8.036], [3.635, 0.0, 8.036], [3.635, 3.635, 8.036], [1.817, 1.817, 8.036], [1.817, 5.452, 8.036], [5.452, 1.817, 8.036], [5.452, 5.452, 8.036], [1.823, 1.817, 10.645], [1.822, 5.452, 10.579], [5.456, 1.817, 10.674], [5.456, 5.452, 10.645], [-0.004, 0.009, 10.607], [-0.004, 3.626, 10.607], [3.648, 0.008, 10.607], [3.648, 3.626, 10.608], [0.039, 7.242, 13.168], [0.039, 3.664, 13.168], [3.616, 7.24, 13.174], [3.614, 3.667, 13.172], [1.827, 1.818, 13.205], [1.826, 5.453, 13.045], [5.458, 1.817, 13.277], [5.462, 5.452, 13.205], [5.47, 6.602, 16.047], [5.469, 4.306, 16.047], [5.488, 9.089, 16.036], [3.404, 7.022, 15.148], [3.404, 3.883, 15.147], [3.001, 9.087, 16.045], [7.524, 7.034, 15.144], [7.524, 3.87, 15.144], [7.976, 9.087, 16.051], [6.747, 7.823, 17.567], [7.149, 5.454, 17.309], [6.748, 3.085, 17.567], [4.22, 7.826, 17.57], [3.771, 5.454, 17.288], [4.219, 3.082, 17.57], [1.851, 7.398, 17.304], [1.819, 5.456, 16.003], [1.849, 3.51, 17.295], [5.484, 6.666, 19.268], [5.484, 4.243, 19.268], [5.484, 9.089, 19.268], [3.061, 6.666, 19.268], [3.061, 4.243, 19.268], [3.061, 9.089, 19.268], [7.908, 6.666, 19.268], [7.908, 4.243, 19.268], [7.908, 9.089, 19.268], [6.696, 7.878, 21.001], [6.696, 5.455, 21.001], [6.696, 3.032, 21.001], [4.273, 7.878, 21.001], [4.273, 5.455, 21.001], [4.273, 3.032, 21.001], [1.85, 7.878, 21.001], [1.85, 5.455, 21.001], [1.85, 3.032, 21.001]]}, "run_times": ["search of a film's placings with PET-MAD (68 atoms): 85 s on 16 vCPUs (AMD EPYC).", "r²SCAN+rVV10 relaxation of a slab, 5 runs (32 to 68 atoms): 36 to 2,862 s each on 16 vCPUs (AMD EPYC).", "r²SCAN+rVV10 levels of a slab (68 atoms): 137 s on 16 vCPUs (AMD EPYC)."]}